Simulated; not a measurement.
{"material": "A free film of tetragonal (P4₂/nmc) HfO2 with (101) faces, 5 layers of cations thick, at its crystal's own lattice, with 4 × (H2O taken up) on each face of the cell", "series": ["A free film of tetragonal (P4₂/nmc) HfO2 with (101) faces, 5 layers of cations thick, at its crystal's own lattice, with both faces ended alike. What changes is the ending.", "A free film of HfO2 with faces that come from the fluorite cube's {111}, 5 layers of cations thick, at its crystal's own lattice, with 4 × (H2O taken up) on each face of the cell. What changes is the phase and its face.", "A free film of tetragonal (P4₂/nmc) HfO2 with (101) faces, 5 layers of cations thick, at its crystal's own lattice, with n × (H2O taken up) on each face of the cell. What changes is the number n.", "A free film of a compound in the phase tetragonal (P4₂/nmc) with (101) faces, 5 layers of cations thick, at its crystal's own lattice, with 4 × (H2O taken up) on each face of the cell. What changes is the compound.", "A free film of tetragonal (P4₂/nmc) HfO2 with (101) faces, at its crystal's own lattice, with 4 × (H2O taken up) on each face of the cell. What changes is the thickness."], "method": "Plane-wave PAW DFT in VASP 6.6.1, with static nuclei and a 600 eV cutoff, on a neutral periodic film of Hf20O48H16 with 14 Å of vacuum and a dipole correction. It was cut from the crystal's r²SCAN+rVV10 structure (indexed on a cell of 3.565, 3.565 and 5.157 Å at 90.0°, 90.0° and 90.0°), with a face of 7.131 × 7.212 Å at 60.4°. Energies are on a 1×2 k-mesh that is shifted off Γ. Levels are on a 2×2 one with Γ, which can miss a band's edge, and so are HSE06's energies, as differences from r²SCAN+rVV10's. One-shot HSE06 is HSE06's energy and levels on r²SCAN+rVV10's orbitals, without self-consistency. There is no vibrational energy, substrate or electrode. The learned potential PET-MAD, with an electrostatic term of ours, relaxed 791 arrangements of a face on 1 cut of the crystal, with the inside held, and then 48 whole films. It also relaxed 6 starts made from the forms that like films take at another thickness or strain, in a smaller cell or in a like compound. With steps from PET-MAD, r²SCAN+rVV10 relaxed 9 structures, and this is the lowest that keeps the phase. The others ended -0.03, +0.05, +0.09, +0.10, +0.18, +0.21, +0.46 and -0.66 eV from it. No larger cell was searched, and no other phase unless this film or a like one fell into it. Every atom was free, with no symmetry. The other functionals' values are single points on that structure and on its crystal's. By our own marks, a film keeps its phase if at most a twentieth of its middle layers' bonds break, as few are new, and as vectors they lie within 0.3 Å of the crystal's on average, and keep 40% of the differences between their lengths. A bond that moves by over 1.2 Å counts as broken.", "known_errors": ["r²SCAN+rVV10's adsorption energies of water, with no vibrations, against 10 heats measured on oxides' powders: 39% off on average (our mark is 25%), and 10 are too large in size; the changes between them are 59% off (mark 50%), and 26 of 33 go the right way. This missed our marks.", "r²SCAN+rVV10's adsorption energies of water and ammonia, with no vibrations, against 6 from thermal desorption off single faces of TiO2 and MgO: 24% off on average (our mark is 25%), and 5 are too large in size; the changes between them are 40% off (mark 50%), and 6 of 6 go the right way. This met our marks.", "r²SCAN+rVV10's surface energies with water, against 7 measured on powders: 62% off on average (our mark is 25%), and 0 are too large in size; the changes between them are 92% off (mark 50%), and 13 of 17 go the right way. This missed our marks.", "The crystals' ionisation energies in HSE06, one-shot or self-consistent, against 9 from photoemission on oxides and GaN: 7% off on average (our mark is 10%), and 3 are too large in size; the changes between them are 71% off (mark 50%), and 24 of 27 go the right way. This missed our marks.", "A search with twice the effort, from another seed, found a lower form, by over 0.02 J/m², in 3 of 34 films with an ending or moved ions that keep their phase. The largest gain was 0.09 J/m², or 8% of their mean surface energy.", "The records give the forms so found, but a film with no such start may have missed as much.", "With hydrogen on the faces, the levels depend on which of several nearly tied arrangements is lowest. In 33 of our first 94 watered films with several forms, those within 0.1 eV of each other differed by over 0.5 eV in the vacuum's step, and by up to 1.9 eV, or 30% of an ionisation energy.", "In PBEsol, Quantum ESPRESSO's energies for each area differ from VASP's by 1.1% on average, in 82 of our bare films.", "On average over the 348 of our bare HfO2 films that had both, one-shot HSE06 differs from self-consistent HSE06 by 0.3% in the energy for each area, +0.05 eV (+0.6%) in the ionisation energy and +0.13 eV (+2.5%) in the gap.", "Another code, our DFT code, with its own PAW files, puts the polar, antipolar and tetragonal crystals' r²SCAN+rVV10 energies over the monoclinic's within 2.1 meV per cation of VASP's, and within 3.5%."], "doubts": ["Some of these results are doubtful; see the notes after them."], "thickness_at_the_crystal's_density_nm": 1.47, "r²SCAN+rVV10_phase": "Of the 64 bonds that its middle has as cut, it has broken 2, and it has made 0 new. As vectors they lie 0.16 Å from the crystal's, and have 101% of the differences between their lengths. The coordination there is 6.6. So it keeps its phase. It is only metastable, as another film that was found lies 0.66 eV a cell (33 meV per cation) lower in r²SCAN+rVV10, at the same lattice. Of the 64 bonds that that one's middle has as cut, it has broken 8, and it has made 0 new. As vectors they lie 0.47 Å from the crystal's, and have 125% of the differences between their lengths. The coordination there is 6.6. So it has left its phase, as it was cut. Of the compound's crystals that we calculated, each turned and strained to fit, the nearest to its middle is polar orthorhombic (Pca2₁), with the atoms a root-mean-square 0.08 Å off, and the next is rhombohedral (R3), at 0.25 Å.", "energies": {"about": "The film's energy over that of its crystal and the gases, for the area of its two faces, so it's their mean. The cell takes up 8 H2O, as free molecules at 0 K.", "surface_energy_J_per_m2": {"r²SCAN+rVV10": -0.321, "r²SCAN": -0.383, "PBEsol": -0.467, "LDA": -0.778, "one-shot HSE06": -0.298}, "the_compound's_usual_phase": "monoclinic (P2₁/c)", "the_film's_energy_over_that_phase's_crystal_and_the_gases_meV_per_cation": {"r²SCAN+rVV10": 38.1, "r²SCAN": 40.7, "PBEsol": 4.5, "LDA": -102.5, "one-shot HSE06": 72.4}, "its_own_crystal's_part_of_that_meV_per_cation": {"r²SCAN+rVV10": 127.8, "r²SCAN": 147.5, "PBEsol": 134.8, "LDA": 114.6, "one-shot HSE06": 155.5}, "coverage": "8.95 × (H2O taken up) per nm²", "energy_of_the_change_from_the_bare_film_eV": {"for": "each (H2O taken up)", "r²SCAN+rVV10": -1.31, "r²SCAN": -1.185, "PBEsol": -1.192, "LDA": -1.573, "one-shot HSE06": -1.047, "methods_agree_on_the_sign": "yes"}}, "r²SCAN+rVV10_stress": {"about": "The film's stress beyond its crystal's, as the mean of its two faces. It's positive where a face would shrink, and x is along the cell's first axis.", "surface_stress_N_per_m": {"xx": -1.47, "yy": -1.84, "xy": -0.5}}, "levels_eV": {"the_top's_vacuum_over_the_bottom's": {"r²SCAN+rVV10": 0.01, "r²SCAN": 0.01, "PBEsol": 0.01, "LDA": 0.01}, "about_the_edges": "Against the vacuum beside each face. The film's own edges are its last filled and first empty levels, wherever in the film they lie. The crystal's edges are those of the bulk, placed by the mean potential at the middle layers' cations, so they leave out surface states and confinement.", "the_film's_own_edges": {"r²SCAN+rVV10": {"top": {"ionisation_energy": 6.05, "electron_affinity": 1.17}, "bottom": {"ionisation_energy": 6.04, "electron_affinity": 1.16}, "gap": 4.88}, "one-shot HSE06": {"top": {"ionisation_energy": 6.81, "electron_affinity": 0.66}, "bottom": {"ionisation_energy": 6.8, "electron_affinity": 0.65}, "gap": 6.15}}, "the_crystal's_edges": {"r²SCAN+rVV10": {"top": {"ionisation_energy": 6.45, "electron_affinity": 1.28}, "bottom": {"ionisation_energy": 6.45, "electron_affinity": 1.27}, "gap": 5.18}, "one-shot HSE06": {"top": {"ionisation_energy": 7.16, "electron_affinity": 0.81}, "bottom": {"ionisation_energy": 7.16, "electron_affinity": 0.81}, "gap": 6.35}}, "change_in_the_crystal's_ionisation_energy_from_the_bare_film_as_the_faces'_mean": {"r²SCAN+rVV10": -1.23, "one-shot HSE06": -1.22, "methods_agree_on_the_sign": "yes"}}, "r²SCAN+rVV10_structure": {"about": "Coordinations are Hoppe's effective ones, with their weighted bond lengths. An anion's charge is Bader's, with its hydrogens'. A face's anions are those down to 1.2 Å under its outer layer of cations.", "space_group_within_0.05_A": "P-1", "its_cut_leaves_two_like_faces": true, "the_crystal": {"coordination": 6.8, "bond_A": 2.143, "bader_charge_e": 2.68, "anions": ["8 O on 4 cations at 2.21 Å, -1.34 e"]}, "layers_of_cations_from_the_top": {"coordination": [6.6, 6.5, 6.6, 6.5, 6.6], "bond_A": [2.118, 2.12, 2.138, 2.12, 2.118], "bader_charge_e": [2.67, 2.67, 2.67, 2.67, 2.67]}, "spacings_between_them_A": [2.949, 2.935, 2.935, 2.948], "their_changes_from_the_crystal's_percent": [0.6, 0.1, 0.1, 0.5], "each_face's_anions_and_any_foreign_ones_inside": {"top": ["4 O on 3 cations at 2.10 Å, -1.32 e", "2 O on 4 cations at 2.18 Å, -1.34 e", "2 OH on 1 cation at 2.07 Å, -0.67 e", "2 OH on 2 cations at 2.13 Å, -0.68 e", "1 OH2 on 0 cations, -0.00 e", "1 OH2 on 1 cation at 2.31 Å, +0.02 e"], "bottom": ["4 O on 3 cations at 2.10 Å, -1.32 e", "2 O on 4 cations at 2.18 Å, -1.34 e", "2 OH on 1 cation at 2.07 Å, -0.67 e", "2 OH on 2 cations at 2.13 Å, -0.68 e", "1 OH2 on 0 cations, -0.00 e", "1 OH2 on 1 cation at 2.31 Å, +0.02 e"]}, "cell_A": [[7.131, 0.0, 0.0], [3.565, 6.269, 0.0], [0.0, 0.0, 34.6]], "fractional_positions": {"H": "0.0435 0.5894 0.7984; 0.1314 0.5389 0.7554; 0.8229 0.8245 0.7535; 0.9005 0.4122 0.7464; 0.5827 0.9254 0.7403; 0.4551 0.3415 0.7373; 0.4222 0.6350 0.7205; 0.9655 0.1099 0.7149; 0.9603 0.5392 0.2851; 0.5032 0.0144 0.2795; 0.4704 0.3079 0.2627; 0.3428 0.7239 0.2597; 0.0254 0.2371 0.2537; 0.1026 0.8247 0.2465; 0.7941 0.1105 0.2446; 0.8820 0.0600 0.2016", "O": "0.9971 0.5926 0.7722; 0.7043 0.9504 0.7400; 0.3234 0.4593 0.7274; 0.8598 0.3444 0.7265; 0.4845 0.7077 0.7056; 0.0153 0.9827 0.6969; 0.4344 0.0911 0.6848; 0.9502 0.6304 0.6842; 0.6119 0.3019 0.6638; 0.0775 0.2666 0.6516; 0.2336 0.6893 0.6421; 0.6182 0.7614 0.6419; 0.8215 0.9737 0.6173; 0.3172 0.3478 0.6060; 0.2769 0.9572 0.6027; 0.7786 0.4081 0.6021; 0.9400 0.6198 0.5717; 0.4321 0.5984 0.5660; 0.5347 0.0265 0.5589; 0.9617 0.0624 0.5588; 0.1177 0.2793 0.5273; 0.6151 0.2753 0.5235; 0.1360 0.7214 0.5177; 0.6461 0.6980 0.5172; 0.2797 0.9509 0.4828; 0.7896 0.9277 0.4823; 0.3106 0.3738 0.4764; 0.8081 0.3698 0.4727; 0.9640 0.5867 0.4411; 0.3912 0.6224 0.4411; 0.4934 0.0507 0.4340; 0.9856 0.0294 0.4284; 0.1470 0.2410 0.3979; 0.6487 0.6920 0.3972; 0.6086 0.3011 0.3940; 0.1042 0.6756 0.3827; 0.3075 0.8878 0.3581; 0.6921 0.9599 0.3579; 0.8481 0.3827 0.3484; 0.3138 0.3473 0.3363; 0.9755 0.0189 0.3158; 0.4912 0.5582 0.3152; 0.9104 0.6665 0.3031; 0.4410 0.9416 0.2944; 0.0660 0.3049 0.2736; 0.6021 0.1902 0.2727; 0.2212 0.6988 0.2600; 0.9284 0.0567 0.2278", "Hf": "0.7566 0.9516 0.6740; 0.7649 0.4732 0.6730; 0.2671 0.4149 0.6694; 0.2823 0.9339 0.6638; 0.1148 0.7658 0.5863; 0.0923 0.2701 0.5862; 0.6210 0.2449 0.5840; 0.6078 0.7389 0.5827; 0.4726 0.0754 0.5006; 0.9659 0.5743 0.5001; 0.9597 0.0747 0.4998; 0.4530 0.5737 0.4993; 0.3177 0.9102 0.4173; 0.3046 0.4042 0.4159; 0.8333 0.3792 0.4138; 0.8107 0.8835 0.4137; 0.6434 0.7154 0.3362; 0.6585 0.2344 0.3306; 0.1608 0.1761 0.3271; 0.1691 0.6977 0.3260"}}, "notes_on_the_results": {"doubts": ["Any faces with which it leaves its phase are passed over, so its faces needn't be those that it has at other thicknesses.", "The bare film that its change counts from is only metastable, 0.09 J/m² over one that has left the phase, in r²SCAN+rVV10.", "No barrier towards the lower film was calculated, so this one may only rest on a shoulder on the way there.", "Some of its molecules are on no cation, and can turn at little cost, so its levels and the vacuum's step are those of just one of many nearly tied arrangements."]}, "run_times": ["a crystal's r²SCAN+rVV10 relaxation in VASP, with steps from PET-MAD, 6 runs (12 atoms): 264 to 519 s each on 8 vCPUs (AMD EPYC).", "a search of the faces with the learned potential PET-MAD, 5 runs (60 to 84 atoms): 212 to 1,220 s each on 16 vCPUs (AMD EPYC, Intel Xeon).", "a film's r²SCAN+rVV10 relaxation in VASP, with steps from PET-MAD, 12 runs (60 to 84 atoms): 738 to 4,146 s each on 16 vCPUs (AMD EPYC, Intel Xeon).", "relaxations with the learned potential PET-MAD, 4 runs (60 to 84 atoms): 64 to 165 s each on 8 vCPUs (AMD EPYC, Intel Xeon).", "a film's single points in VASP, in r²SCAN+rVV10, r²SCAN, PBEsol and the LDA, with Bader's charges by critic2, 2 runs (60 to 84 atoms): 1,176 to 2,405 s each on 16 vCPUs (AMD EPYC).", "a film's one-shot HSE06 single point in VASP, after one in r²SCAN+rVV10 (84 atoms): 1,036 s on 32 vCPUs (Intel Xeon).", "a crystal's single points in VASP, in r²SCAN+rVV10, r²SCAN, PBEsol and the LDA, with Bader's charges by critic2, 2 runs (12 atoms): 244 to 288 s each on 8 vCPUs (AMD EPYC).", "a crystal's one-shot HSE06 single point in VASP, after one in r²SCAN+rVV10, 3 runs (12 atoms): 135 to 234 s each on 8 vCPUs (AMD EPYC).", "a crystal's r²SCAN+rVV10 relaxation in VASP, with steps from PET-MAD, 3 runs (12 to 24 atoms): 415 to 482 s each on 16 vCPUs (AMD EPYC).", "a crystal's single points in VASP, in r²SCAN+rVV10, r²SCAN, PBEsol and the LDA, with Bader's charges by critic2 (12 atoms): 176 s on 16 vCPUs (AMD EPYC).", "a film's one-shot HSE06 single point in VASP, after one in r²SCAN+rVV10 (60 atoms): 1,180 s on 16 vCPUs (AMD EPYC).", "a molecule's r²SCAN+rVV10 relaxation in VASP, and its single points in the other functionals (3 atoms): 457 s on 16 vCPUs (AMD EPYC)."]}